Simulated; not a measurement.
{"material": "amorphous SiO₂/largely crystalline HfO₂ with an oxide layer of 50% P and 50% Y", "family": "dipole layers between amorphous silica and largely crystalline hafnia", "design": {"dopant": "P", "codopant": "Y", "share": 50}, "added_cations_1e14_per_cm2": {"P": 3.63, "Y": 3.63}, "method": "Learned potentials made this structure. NEP89 quenched the two films, and PET-MAD relaxed them, and then, with every mass set to 25 u, melted the middle of the stack at 5000 K, held it at 3200 K for 4.5 ps, cooled it to 1400 K in 9 ps and then to 100 K, and relaxed it. r²SCAN at 500 eV (PAW, Γ point, dipole correction) then relaxed it for up to 12 steps, towards 0.12 eV/Å. Atoms tagged 0 stayed where the potentials put them, and those tagged 2 moved as one body. A threshold shift is the vacuum step of a blank, which is the same stack with a layer of HfO₂, less this stack's. In trials with P alone, no chain of bonds joined the silica to the hafnia in 3 of 16 cells. The shift of such a cell is that of two separate faces with the oxide between them, and not of a bonded gate stack.", "check_against_measurements": "This method missed its check: for six elements, differences between mean shifts were 0.32 V off, where 0.25 was allowed and predicting no change gives 0.44. That supports a large change's direction, and not its size. The other quantities are unchecked. No measured shift was compared for P. Measured with Y alone, in other stacks: −0.14 V for 0.1 nm of its oxide, and −0.22 V for 0.7 nm (Zheng et al., IEEE Transactions on Electron Devices, 2022).", "limits": "There is no silicon channel, gate metal or fixed charge, and the layer was put at the interface by hand. The potentials have no explicit long-range electrostatics. PET-MAD's energies favour large dipoles more than r²SCAN's do, so it probably exaggerates differences between layers. The slab's free faces can set its gap.", "note": "This is one small glass. Its step scatters by about 0.8 V from glass to glass, so only the mean of many is a prediction. A state's shares are as the DFT code divides it among the atoms, and another division would give other shares.", "caution": "Some of these results are doubtful; see the notes after them.", "zero_of_the_shifts": "The blank only adds HfO₂ to HfO₂, which should shift nothing, yet its vacuum step lies 0.26 ± 0.05 V from that of the stack with no layer, for an unknown cause. So the zero of these shifts is unsure by about that much, and those from the blank were mostly more negative than the measured ones.", "threshold_shift_of_all_cells_V": {"mean": -0.352, "standard_error": 0.103, "cells": 126, "mean_from_the_stack_with_no_layer": -0.091}, "r2SCAN": {"vacuum_step_hafnia_less_silica_eV": -0.299, "slab_gap_eV": 4.274, "highest_filled_state_shares": {"O": 0.95, "Si": 0.0, "Hf": 0.05, "Y": 0.0, "P": 0.0}, "lowest_empty_state_shares": {"O": 0.46, "Si": 0.01, "Hf": 0.48, "Y": 0.03, "P": 0.01}, "threshold_shift_V": -0.99, "largest_force_left_eV_per_angstrom": 0.111, "dopants": {"P": {"effective_coordination_number": 3.96, "oxygen_bond_angstrom": 1.542, "share_of_its_oxygens_on_Si": 0.06, "share_of_its_oxygens_on_Hf": 0.5}, "Y": {"effective_coordination_number": 4.99, "oxygen_bond_angstrom": 2.253, "share_of_its_oxygens_on_Si": 0.17, "share_of_its_oxygens_on_Hf": 0.5}}, "Si_O_Si_bridges": 46, "oxygens_on_one_Si": 4, "O_O_bonds": 0}, "structure_from_the_learned_potentials": {"cell_angstrom": [10.5, 10.5, 30.0], "elements": "O O O Si O Si Si Si Si O O O Si O O Si O O Si O Si O O Si O Si O Si O Si O O O O O Si O O Si O Si O O O O O O Si O O O O O O O Si O Si Si Si Si O Si O O O O O Si O O O O Hf O Hf Hf O O O O O O O O O Hf Hf O O O Hf O Hf O O O O Hf O Hf O O O Hf O Hf Hf O O O O Hf Hf Hf O Hf Hf O Hf O O O Hf Hf Hf O O O Hf O Hf O O O O O O O O Hf O O O O O Y O O O Y O O O Y O P O O O P P O Y O P O O", "tags": "101001111001011111000011000010001111110101010010000100011110101101010100221221221222211121211122222122112111212212211112111122121221112121111222111111111111111111111111", "positions_angstrom": [[2.902, 5.274, 10.277], [8.64, 5.703, 7.68], [2.264, 9.815, 9.334], [5.654, 4.928, 6.87], [6.681, 10.021, 8.98], [5.989, 0.959, 9.252], [0.62, 4.302, 12.191], [2.61, 6.309, 11.501], [1.585, 4.808, 9.4], [6.353, 4.644, 8.317], [8.553, 8.902, 7.562], [1.088, 2.781, 12.43], [1.719, 0.686, 8.661], [5.138, 1.469, 12.929], [8.741, 7.808, 12.894], [9.234, 0.388, 11.163], [4.725, 0.788, 10.274], [0.218, 0.261, 11.823], [2.967, 1.622, 6.092], [2.766, 3.223, 5.781], [8.082, 9.222, 9.059], [2.188, 3.916, 8.15], [8.033, 8.026, 10.151], [1.317, 1.435, 11.545], [8.873, 7.211, 5.533], [7.969, 4.474, 8.527], [9.904, 9.843, 5.521], [2.728, 4.519, 6.735], [9.076, 2.007, 11.264], [0.227, 0.651, 6.062], [0.451, 7.987, 6.902], [4.494, 1.259, 5.599], [7.029, 3.307, 12.261], [9.196, 10.291, 9.654], [8.23, 4.292, 10.105], [2.834, 8.328, 9.515], [1.379, 1.667, 9.919], [6.322, 7.88, 12.063], [8.563, 2.838, 6.139], [2.749, 0.932, 12.033], [8.208, 5.837, 6.109], [6.914, 2.013, 10.001], [2.876, 1.287, 7.686], [4.824, 4.191, 13.356], [8.455, 3.114, 7.753], [5.592, 3.574, 6.005], [1.504, 9.378, 16.072], [9.53, 8.482, 6.348], [0.432, 0.506, 7.678], [6.58, 5.996, 6.062], [1.726, 0.815, 5.4], [1.994, 7.628, 10.754], [4.114, 5.325, 6.996], [0.811, 6.047, 8.689], [7.326, 1.817, 5.724], [7.856, 8.408, 11.747], [4.442, 9.563, 12.293], [4.282, 0.597, 11.826], [4.794, 8.143, 11.646], [1.43, 6.865, 7.437], [5.834, 2.994, 13.288], [1.761, 5.754, 6.286], [7.813, 2.948, 10.926], [0.506, 4.364, 10.549], [8.563, 4.352, 5.453], [3.933, 6.88, 12.324], [5.712, 1.647, 7.837], [4.383, 8.209, 10.067], [5.797, 2.002, 6.266], [8.012, 10.065, 11.877], [2.737, 7.598, 8.067], [9.898, 2.016, 5.758], [8.24, 3.046, 22.787], [9.714, 10.045, 24.171], [6.394, 1.155, 16.962], [9.716, 3.045, 24.171], [1.877, 8.295, 23.068], [6.958, 8.312, 20.99], [0.51, 4.793, 24.539], [2.99, 6.545, 22.784], [3.788, 2.709, 19.869], [5.711, 6.547, 22.59], [8.569, 1.296, 24.6], [3.318, 4.795, 24.598], [8.238, 6.548, 22.788], [1.91, 8.048, 20.978], [5.627, 3.079, 20.488], [2.72, 8.392, 19.243], [0.509, 8.296, 24.542], [3.902, 10.345, 19.58], [5.71, 10.045, 22.59], [7.789, 10.073, 17.058], [1.063, 7.162, 18.569], [0.239, 6.712, 20.445], [0.463, 3.044, 22.583], [5.758, 1.295, 24.547], [2.992, 3.045, 22.783], [8.569, 8.297, 24.6], [4.464, 3.044, 24.174], [6.963, 3.214, 19.007], [7.127, 1.296, 23.075], [3.316, 1.296, 24.597], [4.73, 5.019, 20.421], [9.331, 0.218, 18.518], [7.129, 4.796, 23.074], [9.118, 1.164, 16.363], [6.186, 6.484, 20.481], [10.396, 10.344, 20.51], [0.461, 10.044, 22.584], [7.149, 4.643, 21.021], [0.461, 6.546, 22.585], [8.57, 4.798, 24.599], [5.326, 7.458, 17.676], [7.125, 8.297, 23.077], [1.879, 4.794, 23.068], [1.587, 1.231, 20.868], [3.113, 4.771, 19.34], [2.474, 1.234, 19.163], [9.638, 5.1, 20.033], [4.461, 10.045, 24.174], [9.755, 8.449, 20.502], [9.05, 3.834, 15.465], [1.808, 5.135, 20.715], [5.752, 9.82, 20.292], [1.878, 1.296, 23.068], [9.714, 6.546, 24.171], [2.798, 7.478, 15.281], [5.758, 4.795, 24.544], [6.419, 1.199, 20.811], [4.462, 6.544, 24.174], [5.713, 3.044, 22.59], [5.389, 0.738, 15.291], [6.638, 6.342, 18.577], [0.876, 1.552, 17.75], [3.316, 8.295, 24.596], [1.394, 9.925, 19.094], [0.509, 1.296, 24.539], [6.4, 2.462, 14.725], [6.781, 9.734, 15.29], [9.351, 1.566, 20.718], [8.733, 3.366, 20.135], [2.989, 10.046, 22.784], [8.238, 10.046, 22.787], [5.757, 8.295, 24.549], [3.646, 8.837, 17.251], [2.82, 4.24, 15.446], [7.261, 3.176, 16.752], [9.826, 6.216, 15.086], [3.626, 6.393, 18.242], [4.703, 7.94, 19.897], [0.344, 7.571, 16.537], [3.81, 1.918, 16.059], [9.792, 4.589, 13.109], [6.441, 9.256, 18.353], [4.206, 5.74, 14.684], [3.83, 9.85, 15.016], [9.078, 4.982, 14.489], [8.857, 8.444, 16.499], [1.696, 5.506, 12.583], [4.987, 4.09, 16.631], [3.598, 3.395, 16.449], [2.94, 8.919, 15.836], [5.696, 7.014, 15.781], [7.701, 7.618, 14.772], [7.646, 5.448, 14.212], [9.874, 1.452, 17.678], [9.283, 2.802, 18.179], [2.768, 3.396, 17.776]]}, "structure_after_r2SCAN": {"cell_angstrom": [10.5, 10.5, 30.0], "elements": "O O O Si O Si Si Si Si O O O Si O O Si O O Si O Si O O Si O Si O Si O Si O O O O O Si O O Si O Si O O O O O O Si O O O O O O O Si O Si Si Si Si O Si O O O O O Si O O O O Hf O Hf Hf O O O O O O O O O Hf Hf O O O Hf O Hf O O O O Hf O Hf O O O Hf O Hf Hf O O O O Hf Hf Hf O Hf Hf O Hf O O O Hf Hf Hf O O O Hf O Hf O O O O O O O O Hf O O O O O Y O O O Y O O O Y O P O O O P P O Y O P O O", "tags": "101001111001011111000011000010001111110101010010000100011110101101010100221221221222211121211122222122112111212212211112111122121221112121111222111111111111111111111111", "positions_angstrom": [[2.924, 5.289, 10.239], [8.64, 5.703, 7.68], [2.269, 9.804, 9.315], [5.654, 4.928, 6.87], [6.681, 10.021, 8.98], [5.999, 0.961, 9.244], [0.702, 4.234, 12.16], [2.643, 6.3, 11.485], [1.6, 4.81, 9.391], [6.353, 4.644, 8.317], [8.553, 8.902, 7.562], [1.2, 2.726, 12.405], [1.719, 0.686, 8.661], [5.242, 1.398, 12.826], [8.832, 7.595, 12.754], [9.288, 0.315, 11.175], [4.713, 0.784, 10.221], [0.272, 0.194, 11.826], [2.967, 1.622, 6.092], [2.766, 3.223, 5.781], [8.082, 9.222, 9.059], [2.188, 3.916, 8.15], [8.051, 7.975, 10.078], [1.378, 1.361, 11.553], [8.873, 7.211, 5.533], [7.969, 4.474, 8.527], [9.904, 9.843, 5.521], [2.728, 4.519, 6.735], [9.13, 1.934, 11.232], [0.227, 0.651, 6.062], [0.451, 7.987, 6.902], [4.494, 1.259, 5.599], [7.146, 3.271, 12.234], [9.217, 10.259, 9.654], [8.283, 4.26, 10.085], [2.85, 8.322, 9.513], [1.405, 1.639, 9.933], [6.386, 7.775, 11.995], [8.563, 2.838, 6.139], [2.798, 0.816, 12.029], [8.208, 5.837, 6.109], [6.944, 1.994, 9.99], [2.876, 1.287, 7.686], [4.92, 4.087, 13.256], [8.455, 3.114, 7.753], [5.592, 3.574, 6.005], [1.673, 9.232, 15.917], [9.53, 8.482, 6.348], [0.432, 0.506, 7.678], [6.58, 5.996, 6.062], [1.726, 0.815, 5.4], [2.02, 7.63, 10.762], [4.114, 5.325, 6.996], [0.811, 6.047, 8.689], [7.326, 1.817, 5.724], [7.924, 8.289, 11.687], [4.574, 9.514, 12.225], [4.334, 0.537, 11.775], [4.864, 8.078, 11.592], [1.43, 6.865, 7.437], [5.941, 2.903, 13.221], [1.761, 5.754, 6.286], [7.89, 2.901, 10.892], [0.551, 4.311, 10.528], [8.563, 4.352, 5.453], [3.99, 6.835, 12.269], [5.712, 1.647, 7.837], [4.408, 8.177, 10.024], [5.797, 2.002, 6.266], [8.098, 9.941, 11.884], [2.737, 7.598, 8.067], [9.898, 2.016, 5.758], [8.445, 2.758, 22.589], [9.919, 9.757, 23.974], [6.513, 0.955, 16.806], [9.921, 2.757, 23.974], [2.082, 8.007, 22.87], [7.148, 8.029, 20.794], [0.715, 4.505, 24.341], [3.195, 6.257, 22.586], [3.989, 2.435, 19.628], [5.916, 6.259, 22.392], [8.774, 1.008, 24.402], [3.522, 4.507, 24.4], [8.443, 6.26, 22.59], [2.105, 7.776, 20.795], [5.807, 2.794, 20.296], [2.912, 8.116, 19.072], [0.714, 8.008, 24.344], [4.082, 10.059, 19.429], [5.914, 9.757, 22.393], [7.941, 9.894, 16.891], [1.256, 6.893, 18.387], [0.438, 6.42, 20.261], [0.668, 2.756, 22.386], [5.963, 1.006, 24.349], [3.197, 2.757, 22.585], [8.774, 8.009, 24.402], [4.668, 2.756, 23.976], [7.152, 2.942, 18.831], [7.332, 1.008, 22.878], [3.521, 1.008, 24.399], [4.935, 4.736, 20.203], [9.51, -0.039, 18.33], [7.333, 4.508, 22.876], [9.262, 0.983, 16.213], [6.391, 6.195, 20.288], [10.6, 10.039, 20.327], [0.666, 9.756, 22.387], [7.344, 4.358, 20.827], [0.666, 6.258, 22.387], [8.775, 4.51, 24.401], [5.518, 7.256, 17.535], [7.33, 8.008, 22.879], [2.084, 4.505, 22.87], [1.796, 0.943, 20.674], [3.315, 4.512, 19.13], [2.669, 0.946, 18.975], [9.856, 4.785, 19.91], [4.666, 9.756, 23.977], [9.949, 8.15, 20.304], [9.259, 3.639, 15.406], [2.031, 4.868, 20.512], [5.939, 9.55, 20.133], [2.083, 1.007, 22.87], [9.919, 6.258, 23.973], [2.912, 7.305, 15.139], [5.963, 4.506, 24.346], [6.628, 0.923, 20.617], [4.666, 6.256, 23.976], [5.918, 2.756, 22.392], [5.547, 0.559, 15.127], [6.837, 6.102, 18.374], [1.055, 1.277, 17.559], [3.521, 8.007, 24.398], [1.575, 9.642, 18.888], [0.714, 1.008, 24.341], [6.54, 2.325, 14.619], [6.949, 9.567, 15.106], [9.55, 1.247, 20.549], [8.933, 3.066, 20.011], [3.194, 9.757, 22.586], [8.443, 9.758, 22.589], [5.962, 8.007, 24.351], [3.815, 8.636, 17.093], [2.901, 4.02, 15.265], [7.431, 2.986, 16.632], [9.969, 6.043, 15.007], [3.817, 6.158, 18.044], [4.909, 7.666, 19.699], [0.5, 7.43, 16.414], [3.94, 1.718, 15.844], [9.858, 4.459, 13.042], [6.622, 9.04, 18.18], [4.303, 5.574, 14.641], [4.004, 9.648, 14.87], [9.212, 4.806, 14.461], [8.994, 8.266, 16.344], [1.748, 5.458, 12.55], [5.069, 3.905, 16.449], [3.694, 3.18, 16.256], [3.097, 8.741, 15.692], [5.837, 6.855, 15.624], [7.826, 7.438, 14.662], [7.762, 5.234, 14.251], [10.054, 1.213, 17.522], [9.502, 2.554, 18.067], [2.88, 3.163, 17.58]]}, "notes_on_the_results": {"known_limit": "The melt's height was fixed by an assumed volume for each oxide, mostly near its crystal's, so the added thickness largely repeats that input, and says little about which volumes suit a glass. Also, the blank's own HfO₂ opens about two Si–O–Si bridges a cell, and leaves about four more oxygens on one Si, so a gain in bridges against the blank needn't mean that a layer makes any. "}, "run_times": ["melt and quench of 2 cells with the learned potential PET-MAD, 64 runs (168 atoms): 2,067 to 4,628 s each on 4 vCPUs (AMD EPYC, Intel Xeon).", "r²SCAN relaxation, 128 runs (168 atoms): 126 to 1,154 s each on 16 vCPUs (AMD EPYC, Intel Xeon).", "HSE06 single point, 4 runs (168 atoms): 426 to 1,003 s each on 16 vCPUs (AMD EPYC, Intel Xeon)."]}